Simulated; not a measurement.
{"formula": "YScPdAg", "space_group": "P4mm", "property": "electric field gradients and quadrupole couplings", "method": {"name": "r²SCAN", "program": "our DFT code", "known_error": "In our tests on 74 crystals, 83 quadrupole couplings of various elements lay typically 10% from the measured ones, and within 25% four times in five, though small ones can be far off."}, "notes": ["The gradients are for atoms at rest. Vzz is the tensor's principal value of largest size. A coupling is the size of eQVzz/h, for the isotope's tabulated quadrupole moment Q (Stone, IAEA, INDC(NDS)-0833, 2021).", "The gradient at Pd is what is left of large parts that cancel. In our repeats of gradients over 0.3 × 10²¹ V/m² that passed our other checks, our DFT code's and VASP's sizes differed by over a quarter at 3 of 36 sites of Pd and 12 of 55 of Pt."], "caution": "Some of these results are doubtful; see the notes after them.", "structure": {"cell": {"a": 3.44, "c": 6.999}, "sites": [["Y", "1a", 0, 0, 0], ["Sc", "1a", 0, 0, 0.4764], ["Pd", "1b", 0.5, 0.5, 0.2645], ["Ag", "1b", 0.5, 0.5, 0.713]], "relaxed_in": "r²SCAN", "starting_structure": "a calculated one from the Alexandria database"}, "values": {"sites": {"Y": {"Vzz_1e21_V_per_m2": -2.98, "asymmetry": 0.0}, "Sc": {"Vzz_1e21_V_per_m2": 1.07, "asymmetry": 0.0, "Vzz_axis": "along c", "isotope": "45Sc", "quadrupole_coupling_size_MHz": 5.68, "highest_NQR_line_MHz": 1.22}, "Pd": {"Vzz_1e21_V_per_m2": -1.83, "asymmetry": 0.0, "isotope": "105Pd", "quadrupole_coupling_size_MHz": 29.2, "highest_NQR_line_MHz": 8.75}, "Ag": {"Vzz_1e21_V_per_m2": -1.08, "asymmetry": 0.0}}}, "ground_state": {"method": "r²SCAN", "program": "our DFT code", "energy_above_hull_meV_per_atom": 33, "magnetic_order": "none"}, "notes_on_the_results": {"notes": ["At Y, Pd and Ag, a coarser mesh of k-points may change the gradient by up to a quarter, or by 0.04 × 10²¹ V/m² where it is small."]}, "run_times": {"this_property": ["Our DFT code, r²SCAN single point with electric field gradients (4 atoms, 11,638 k-points): 21 s on 16 vCPUs (AMD EPYC).", "Our DFT code, r²SCAN single point with electric field gradients (4 atoms, 4,624 k-points): 35 s on 4 vCPUs (AMD EPYC).", "Together these used 7.9 vCPU-minutes."]}}